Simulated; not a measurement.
{"formula": "Ca2Rh2Al", "space_group": "Immm", "property": "electron–phonon coupling and superconductivity", "method": {"name": "Harmonic phonons and their coupling to the electrons by linear response in r²SCAN, without spin–orbit coupling, and then the isotropic Eliashberg equations, with an assumed μ* of 0.13, the conventional value (arXiv:cond-mat/9604124), which we take at the phonons' root mean square energy", "program": "dft", "known_error": "In our tests on 39 superconductors it gave 0.3 to 5.5 times the measured transition temperature, and typically 1.3 times, on 20 its λ was typically 1.5 times the value inferred from experiment, and a few metals that hardly superconduct, or don't, got transitions of up to 12 K."}, "notes": ["The mesh of phonons stands for a supercell 12 Å wide. The electrons' smearing of 0.4 eV, with which the phonons were calculated, can hide a weak charge-density wave. For the sums over the Fermi surface, the phonons and their coupling were interpolated onto a much denser mesh.", "With an eighth of the points on the mesh for the Fermi surface, λ comes out within 1%. The full mesh's density of states is within 3% of the converged one. The phonons' own mesh wasn't refined. At q = (0, 0.5, 0.5) and q = (0.5, 0, 0.5) in the reciprocal axes of the cell that is given, where a distortion would double the primitive cell, the phonons are merely interpolated, so an instability there could be missed.", "A transition temperature of zero means that none was found down to 0.1 K."], "values": {"electron_phonon_coupling_lambda": 0.26, "lambda_by_the_element_that_moves": {"Ca": 0.07, "Rh": 0.15, "Al": 0.04}, "three_lowest_branches_share_of_lambda_percent": 47, "most_strongly_coupled_share_of_the_zone_that_gives_half_of_lambda_percent": 40, "superconducting_temperature_K": 0.0, "superconducting_temperature_at_other_mu_star_K": {"0.10": 0, "0.16": 0}, "superconducting_temperature_anisotropic_K": 0.0, "sommerfeld_coefficient_with_phonon_enhancement_mJ_per_K2_per_mol_of_formula_units": 6.5, "states_of_both_spins_at_fermi_level_per_eV_per_atom": 0.43, "plasma_energy_eV": 4.9, "root_mean_square_fermi_speed_1e6_m_per_s": 0.65, "coupling_weighted_logarithmic_mean_phonon_energy_meV": 14, "coupling_weighted_root_mean_square_phonon_energy_meV": 18, "lambda_times_mean_square_phonon_energy_meV2": 88, "phonon_energy_below_which_half_of_lambda_lies_meV": 13, "highest_phonon_energy_meV": 46}, "structure": {"cell": {"a": 3.901, "b": 5.837, "c": 8.974}, "sites": [["Ca", "4i", 0, 0, 0.2994], ["Rh", "4g", 0, 0.2583, 0], ["Al", "2b", 0, 0.5, 0.5]], "relaxed_in": "r²SCAN", "starting_structure": "a calculated one from the Alexandria database"}, "ground_state": {"method": "r²SCAN", "program": "dft", "energy_above_hull_meV_per_atom": 5, "magnetic_order": "none"}, "run_times": {"this_property": ["r²SCAN single point, 2 runs (5 atoms): 3 s (96 k-points) and 17 s (864 k-points) on 4 vCPUs.", "r²SCAN relaxation (5 atoms, 576 k-points, 4 steps): 18 s on 4 vCPUs (Intel Xeon Platinum 8488C).", "r²SCAN DFPT electron–phonon coupling with its ground state, Boltzmann resistivity and Eliashberg equations (5 atoms, 432 k-points, 16-point q-mesh, 8,192-point fine k- and q-mesh): 50 min on 60 vCPUs (Intel Xeon).", "Together these used 51 vCPU-hours."]}}